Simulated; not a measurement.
{"formula": "NaMoSbO5", "space_group": "P2_1/c", "property": "electric field gradients and quadrupole couplings", "method": {"name": "r²SCAN", "program": "dft", "known_error": "In our tests on 74 crystals, 83 quadrupole couplings of various elements lay typically 10% from the measured ones, and within 25% four times in five, though small ones can be far off."}, "notes": ["The gradients are for atoms at rest. Vzz is the tensor's principal value of largest size. A coupling is the size of eQVzz/h, for the isotope's tabulated quadrupole moment Q (Stone, IAEA, INDC(NDS)-0833, 2021). A site's number counts its element's sites in the structure's order.", "Spin–orbit coupling is left out, which can move the gradients at and beside Sb. In our tests it moved some heavy elements' by next to nothing, and Bi's in Bi₂Se₃ by over half.", "The remaining notes are on the crystal's structure and ground state.", "In a wide-gap oxide of Ti, V, Nb, Ta, Mo or W, the gap in r²SCAN is typically 0 to 15% below the measured edge of absorption, by our tests."], "caution": "Some of these results are doubtful; see the notes after them.", "values": {"sites": {"Na": {"Vzz_1e21_V_per_m2": 0.46, "asymmetry": 0.79, "isotope": "23Na", "quadrupole_coupling_size_MHz": 1.16, "highest_NQR_line_MHz": 0.637}, "Mo": {"Vzz_1e21_V_per_m2": 3.28, "asymmetry": 0.68, "isotope": "95Mo", "quadrupole_coupling_size_MHz": 1.74, "highest_NQR_line_MHz": 0.486}, "Sb": {"Vzz_1e21_V_per_m2": -39.8, "asymmetry": 0.58, "Vzz_axis": "at 43° to its shortest bond (to O)", "isotope": "121Sb", "quadrupole_coupling_size_MHz": 522, "highest_NQR_line_MHz": 148}, "O1": {"Vzz_1e21_V_per_m2": -1.56, "asymmetry": 0.92, "isotope": "17O", "quadrupole_coupling_size_MHz": 0.963, "highest_NQR_line_MHz": 0.258}, "O2": {"Vzz_1e21_V_per_m2": -1.77, "asymmetry": 0.6, "isotope": "17O", "quadrupole_coupling_size_MHz": 1.1, "highest_NQR_line_MHz": 0.31}, "O3": {"Vzz_1e21_V_per_m2": 5.26, "asymmetry": 0.52, "isotope": "17O", "quadrupole_coupling_size_MHz": 3.26, "highest_NQR_line_MHz": 0.932}, "O4": {"Vzz_1e21_V_per_m2": 9.13, "asymmetry": 0.84, "isotope": "17O", "quadrupole_coupling_size_MHz": 5.65, "highest_NQR_line_MHz": 1.53}, "O5": {"Vzz_1e21_V_per_m2": 4.05, "asymmetry": 0.42, "isotope": "17O", "quadrupole_coupling_size_MHz": 2.51, "highest_NQR_line_MHz": 0.729}}}, "structure": {"cell": {"a": 8.567, "b": 10.89, "c": 5.636, "beta": 102.42}, "sites": [["Na", "4e", 0.0854, 0.1401, 0.0307], ["Mo", "4e", 0.2002, 0.5926, 0.0597], ["Sb", "4e", 0.4513, 0.1609, 0.8275], ["O", "4e", 0.0634, 0.6846, 0.1646], ["O", "4e", 0.1243, 0.5455, 0.7625], ["O", "4e", 0.2452, 0.0425, 0.7512], ["O", "4e", 0.3374, 0.2368, 0.0587], ["O", "4e", 0.3852, 0.6726, 0.0748]], "relaxed_in": "r²SCAN", "starting_structure": "a measured one from the Crystallography Open Database"}, "ground_state": {"method": "r²SCAN", "program": "dft", "energy_above_hull_meV_per_atom": 0, "magnetic_order": "none"}, "notes_on_the_results": {"notes": ["By Löwdin's projections, Sb's p orbital along the axis of Vzz holds 0.84 electrons, and the two across it 0.51 each on average. These counts move charge from anions to cations, so they compare only between sites with like neighbours, and to about 0.03 electron. In our tests such counts followed large changes of a gradient, but not always those of about 10%.", "Where the asymmetry is near 1, Vzz's sign and axis say little."]}, "run_times": {"this_property": ["r²SCAN single point with electric field gradients (32 atoms, 84 k-points): 23 s on 16 vCPUs (AMD EPYC).", "r²SCAN single point (32 atoms, 84 k-points): 25 s on 16 vCPUs (AMD EPYC).", "Together these used 13 vCPU-minutes."]}}